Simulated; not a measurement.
{"formula": "LiInTeS", "space_group": "Cc", "property": "band gap", "method": {"name": "HSE06, without phonons or spin–orbit coupling, but for the values that name the coupling", "program": "dft", "known_error": "In our tests on 150 semiconductors to which it gave 1 to 4 eV, HSE06 missed the measured gap by 0.3 eV on average, and was up to about 1 eV too narrow in ionic ones."}, "notes": ["The change that spin–orbit coupling makes to the gap is from HSE06 made self-consistent with it.", "In our tests on 16 gaps under 4 eV, HSE06 with the coupling was 0.2 eV narrower than measured on average, and it can be 1 eV narrower in an ionic crystal."], "structure": {"cell": {"a": 8.57, "b": 8.582, "c": 7.214, "beta": 125.02}, "sites": [["Li", "4a", 0, 0.1574, 0], ["In", "4a", 0.0437, 0.3868, 0.5018], ["Te", "4a", 0.1485, 0.1146, 0.7517], ["S", "4a", 0.1568, 0.3779, 0.251]], "relaxed_in": "r²SCAN+rVV10", "starting_structure": "a calculated one from the Open Quantum Materials Database"}, "values": {"band_gap_eV": 2.4, "gap_type": "direct", "valence_top_at": "Γ", "conduction_bottom_at": "Γ", "least_direct_gap_eV": 2.4, "band_gap_with_spin_orbit_eV": 2.3, "least_direct_gap_with_spin_orbit_eV": 2.3}, "ground_state": {"method": "r²SCAN+rVV10", "program": "dft", "energy_above_hull_meV_per_atom": 19, "band_gap_eV": 1.96, "band_gap_with_spin_orbit_eV": 1.88, "magnetic_order": "none"}, "run_times": {"this_property": ["HSE06 single point with band energies (8 atoms, 45 k-points, bands at 6 k-points): 12 s on 16 vCPUs (AMD EPYC).", "HSE06 single point (8 atoms, 16 k-points): 8 s on 16 vCPUs (Intel Xeon).", "HSE06+SOC single point (8 atoms, 16 k-points): 65 s on 16 vCPUs (Intel Xeon).", "Together these used 23 vCPU-minutes."]}}